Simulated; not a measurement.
{"formula": "PbSn(PO4)2", "space_group": "P2_1/c", "property": "dielectric response", "method": {"name": "r²SCAN perturbation theory, at 0 K", "program": "dft", "known_error": "In our tests of r²SCAN on salts of Pb or Bi, without spin–orbit coupling, the static permittivity was typically 17% from the measured one and up to 68% (12 crystals), and no electronic permittivity under 10 was compared with a measurement."}, "notes": ["The indices and the reflectance, at normal incidence, hold well below the gap and above the vibrations, and the polarisability is by Clausius and Mossotti's relation. A single permittivity is a mean over directions, and the single index and the reflectance follow from the mean electronic permittivity. The principal indices are listed lowest first, and the birefringence is their spread.", "Tensors have x along a and y in the plane of a and b, and a Born tensor is that of the atom at its site's listed position, with a row for each direction of the field. An element's sites are numbered in the structure's order.", "The listed frequencies are harmonic, at Γ and transverse, with each degenerate set given once. Stability away from Γ wasn't calculated.", "The remaining notes are on the crystal's structure and ground state.", "The gap in r²SCAN is typically 20 to 30% too narrow, by our tests.", "With spin–orbit coupling a gap in r²SCAN is usually too narrow, so it needn't be nearer the real one than the gap without."], "caution": "The crystal's structure or ground state is in some doubt; see the notes after the results.", "values": {"static_permittivity": 12.6, "electronic_permittivity": 3.25, "ionic_permittivity": 9.34, "refractive_index": 1.8, "principal_refractive_indices": [1.791, 1.807, 1.808], "birefringence": 0.017, "reflectance_below_the_gap": 0.082, "electronic_polarisability_Å3_per_formula_unit": 16.3, "static_permittivity_tensor": [[12.8, 0, 2.2], [0, 14.7, 0], [2.2, 0, 10.2]], "electronic_permittivity_tensor": [[3.21, 0, -0.01], [0, 3.27, 0], [-0.01, 0, 3.26]], "born_charges_e": [{"site": "Pb", "mean": 3.22, "tensor": [[3.08, 0.02, -0.25], [-0.19, 3.38, -0.09], [-0.19, -0.22, 3.19]]}, {"site": "Sn", "mean": 4.44, "tensor": [[4.38, 0.39, -0.12], [-0.42, 4.54, 0.11], [0.06, -0.14, 4.4]]}, {"site": "P1", "mean": 3.88, "tensor": [[3.93, 0.12, 0.27], [0.08, 3.64, 0.04], [-0.01, -0.12, 4.07]]}, {"site": "P2", "mean": 3.74, "tensor": [[3.67, 0.49, 0.3], [-0.48, 3.52, -0.05], [0, -0.26, 4.03]]}, {"site": "O1", "mean": -1.86, "tensor": [[-2.02, -0.77, 0.51], [-0.79, -2.05, 0.27], [0.53, 0.3, -1.51]]}, {"site": "O2", "mean": -2.0, "tensor": [[-1.05, -0.03, 0.09], [-0.01, -1.84, -0.2], [0.11, -0.07, -3.1]]}, {"site": "O3", "mean": -1.87, "tensor": [[-2.52, 0.45, -0.52], [0.53, -1.58, 0.45], [-0.51, 0.43, -1.51]]}, {"site": "O4", "mean": -1.86, "tensor": [[-1.98, -0.79, 0.63], [-0.81, -2.08, 0.66], [0.62, 0.64, -1.53]]}, {"site": "O5", "mean": -2.07, "tensor": [[-1.65, -0.03, -0.36], [-0.18, -1.54, 0.28], [-0.26, 0.07, -3.02]]}, {"site": "O6", "mean": -1.75, "tensor": [[-1.95, 0.85, 0.43], [0.66, -1.89, -0.37], [0.48, -0.46, -1.41]]}, {"site": "O7", "mean": -1.98, "tensor": [[-2.6, 0.21, -0.9], [0.28, -1.86, 0.14], [-0.79, 0.05, -1.49]]}, {"site": "O8", "mean": -1.88, "tensor": [[-1.28, -0.13, -0.1], [-0.27, -2.25, 0.88], [-0.04, 0.96, -2.12]]}], "infrared_active_frequencies_cm-1": [39, 52, 59, 69, 73, 81, 98, 104, 129, 131, 140, 152, 164, 164, 175, 188, 191, 202, 206, 208, 229, 234, 237, 245, 249, 263, 273, 287, 305, 322, 355, 370, 380, 389, 395, 424, 432, 448, 449, 450, 463, 511, 517, 533, 542, 562, 565, 598, 601, 625, 626, 646, 648, 938, 965, 980, 988, 992, 995, 1002, 1004, 1019, 1019, 1029, 1042, 1119, 1128, 1158, 1175], "permittivity_that_each_adds": [1.03, 1.65, 0.32, 0.24, 0.62, 1.06, 0.5, 0.1, 0.0, 0.05, 0.07, 0.11, 0.07, 0.08, 0.03, 0.02, 0.12, 0.08, 0.0, 0.38, 0.01, 0.26, 0.2, 0.03, 0.04, 0.68, 0.01, 0.15, 0.08, 0.01, 0.08, 0.02, 0.11, 0.03, 0.01, 0.03, 0.01, 0.0, 0.06, 0.0, 0.01, 0.05, 0.0, 0.0, 0.01, 0.02, 0.0, 0.0, 0.05, 0.1, 0.02, 0.0, 0.0, 0.11, 0.0, 0.04, 0.01, 0.05, 0.0, 0.06, 0.0, 0.0, 0.16, 0.14, 0.02, 0.01, 0.08, 0.0, 0.02], "other_optical_frequencies_cm-1": [40, 44, 59, 68, 76, 79, 80, 90, 94, 107, 121, 129, 136, 154, 155, 161, 168, 174, 176, 191, 206, 207, 212, 221, 221, 231, 253, 254, 260, 264, 278, 294, 342, 360, 383, 388, 405, 407, 432, 435, 449, 450, 454, 461, 523, 531, 535, 539, 562, 564, 605, 606, 621, 629, 636, 653, 935, 965, 978, 987, 989, 990, 1000, 1016, 1017, 1021, 1049, 1063, 1085, 1127, 1156, 1182], "highest_polar_longitudinal_frequency_cm-1": 1198}, "structure": {"cell": {"a": 4.856, "b": 14.801, "c": 9.897, "beta": 116.52}, "sites": [["Pb", "4e", 0.1218, 0.0988, 0.4081], ["Sn", "4e", 0.1857, 0.1418, 0.9506], ["P", "4e", 0.1744, 0.7367, 0.8894], ["P", "4e", 0.4485, 0.5239, 0.7038], ["O", "4e", 0.021, 0.6787, 0.4173], ["O", "4e", 0.0681, 0.7336, 0.716], ["O", "4e", 0.1044, 0.5388, 0.662], ["O", "4e", 0.1081, 0.6502, 0.949], ["O", "4e", 0.3695, 0.0046, 0.627], ["O", "4e", 0.4316, 0.1091, 0.8387], ["O", "4e", 0.4698, 0.2486, 0.5365], ["O", "4e", 0.4798, 0.0617, 0.1227]], "relaxed_in": "r²SCAN", "starting_structure": "a calculated one from the Materials Project"}, "ground_state": {"method": "r²SCAN", "program": "dft", "energy_above_hull_meV_per_atom": 0, "magnetic_order": "none"}, "notes_on_the_results": {"notes": ["Of the 9.34 that the ions add to the mean permittivity, 1.65 comes from the vibration at 52 cm⁻¹ (kinetic energy 74% Pb, 11% Sn and 11% O), 1.06 from that at 81 cm⁻¹ (49% Pb, 23% O and 19% Sn) and 1.03 from that at 39 cm⁻¹ (93% Pb). The polar vibrations' mean frequency, weighted by what each adds and taken over inverse squares, is 72 cm⁻¹.", "The lowest optical vibration's kinetic energy is 93% Pb, and the highest one's 60% O and 40% P.", "The structure's symmetry forbids piezoelectricity.", "The remaining notes are on the crystal's structure and ground state.", "The ground state's band edges weren't searched for again with spin–orbit coupling, so its gap with that may be too wide."]}, "run_times": {"this_property": ["r²SCAN DFPT Γ-point phonons, permittivity and Born charges with their ground state (48 atoms, 16 k-points, further k-points of its own for the field's response): 3.7 min on 16 vCPUs (Intel Xeon)."]}}